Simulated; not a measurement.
{"material": "amorphous SiO₂/largely crystalline HfO₂ with an oxide layer of 75% B and 25% Sm", "family": "dipole layers between amorphous silica and largely crystalline hafnia", "design": {"dopant": "Sm", "codopant": "B", "share": 75}, "added_cations_1e14_per_cm2": {"B": 5.44, "Sm": 1.81}, "method": "Learned potentials made this structure. NEP89 quenched the two films, and PET-MAD relaxed them, and then, with every mass set to 25 u, melted the middle of the stack at 5000 K, held it at 3200 K for 4.5 ps, cooled it to 1400 K in 9 ps and then to 100 K, and relaxed it. r²SCAN in our DFT code at 500 eV (PAW, Γ point, dipole correction) then relaxed it for up to 12 steps, towards 0.12 eV/Å. Atoms tagged 0 stayed where the potentials put them, and those tagged 2 moved as one body. The undoped stacks' and crystalline oxides' values were calculated beforehand in our DFT code, with the same PAW files. A threshold shift is the vacuum step of a blank, which is the same stack with a layer of HfO₂, less this stack's. The learned potential is poor for open 4f shells, so it melted Y in place of Sm, and only the DFT relaxation tells the two apart. There Sm is trivalent, with its 4f electrons held in the core, so their levels are left out of the gap.", "check_against_measurements": "This method missed its check: for six elements, differences between mean shifts were 0.32 V off, where 0.25 was allowed and predicting no change gives 0.44. That supports a large change's direction, and not its size. The other quantities are unchecked. No measured shift was compared for B. No measured shift was compared for Sm.", "limits": "There is no silicon channel, gate metal or fixed charge, and the layer was put at the interface by hand. The potentials have no explicit long-range electrostatics. PET-MAD's energies favour large dipoles more than r²SCAN's do, so it probably exaggerates differences between layers. The slab's free faces can set its gap. The melt's height is fixed by an assumed volume for each oxide, which the added thickness mostly repeats.", "note": "This is one small glass. Its step scatters from glass to glass by 0.6 to 1.2 V, depending on the layer, so only the mean of many is a prediction. A state's shares are as our DFT code divides it among the atoms, and another division would give other shares.", "caution": "Some of these results are doubtful; see the notes after them.", "zero_of_the_shifts": "The blank only adds HfO₂ to HfO₂, which should shift nothing, yet its vacuum step lies 0.26 ± 0.05 V from that of the stack with no layer, for an unknown cause. So the zero of these shifts is unsure by about that much, and those from the blank were mostly more negative than the measured ones. This layer's mean shift is negative from the blank and positive from the stack with no layer, so the calculation doesn't show which way it moves a threshold.", "threshold_shift_of_all_cells_V": {"mean": -0.208, "standard_error": 0.078, "cells": 127, "mean_from_the_stack_with_no_layer": 0.052}, "r2SCAN": {"vacuum_step_hafnia_less_silica_eV": -0.487, "slab_gap_eV": 4.012, "highest_filled_state_shares": {"O": 0.92, "Si": 0.0, "Hf": 0.06, "Sm": 0.01, "B": 0.0}, "lowest_empty_state_shares": {"O": 0.67, "Si": 0.23, "Hf": 0.01, "Sm": 0.08, "B": 0.01}, "threshold_shift_V": -1.131, "largest_force_left_eV_per_angstrom": 0.049, "dopants": {"B": {"effective_coordination_number": 2.98, "oxygen_bond_angstrom": 1.371, "share_of_its_oxygens_on_Si": 0.4, "share_of_its_oxygens_on_Hf": 0.4}, "Sm": {"effective_coordination_number": 5.05, "oxygen_bond_angstrom": 2.317, "share_of_its_oxygens_on_Si": 0.45, "share_of_its_oxygens_on_Hf": 0.55}}, "Si_O_Si_bridges": 42, "oxygens_on_one_Si": 12, "O_O_bonds": 0}, "structure_from_the_learned_potentials": {"cell_angstrom": [10.5, 10.5, 29.0], "elements": "O O O O Si O Si O O O O O Si O O Si Si Si O Si Si O O O Si O Si O O Si O O O Si O O O O O Si Si O O Si O O O O O Si Si O O O O O O Si Si O Si O O O Si Si O O Si O O Si O O Hf Hf O O O O O O O O O Hf Hf O Hf O Hf Hf Hf Hf O O Hf O Hf O O O O O O O O Hf Hf O Hf Hf Hf O O O Hf O O O O O O Hf O Hf O O O O O O Hf Hf O O O Hf O O O O Hf Hf Sm O B O O O B B O O O Sm B O O O O O B B", "tags": "10110000110111101011100100001110110111110001000101110100000011100101001011211212112221121211122221221211121222221122222121121111121221211112221211111111111111111111", "positions_angstrom": [[3.497, 8.25, 10.081], [8.443, 6.073, 7.864], [6.499, 4.702, 11.689], [4.407, 0.757, 10.037], [9.724, 2.888, 8.346], [2.887, 0.908, 8.05], [4.263, 3.494, 7.018], [10.034, 6.24, 5.855], [0.908, 9.354, 10.048], [2.463, 9.401, 12.089], [4.219, 4.968, 6.351], [8.317, 6.239, 10.446], [3.428, 1.812, 9.294], [5.679, 6.573, 9.957], [1.289, 7.088, 10.939], [7.697, 0.242, 5.876], [1.692, 2.807, 11.729], [8.454, 5.959, 6.231], [5.298, 9.43, 14.274], [2.01, 5.852, 11.745], [6.757, 6.232, 11.158], [3.634, 6.554, 8.213], [2.22, 6.694, 6.049], [0.373, 1.927, 11.92], [1.938, 1.7, 6.964], [7.77, 4.581, 5.641], [6.352, 8.117, 6.135], [4.83, 7.526, 5.991], [7.511, 4.035, 9.445], [5.862, 0.546, 10.694], [8.535, 2.972, 11.724], [3.028, 2.708, 6.262], [8.913, 8.819, 9.199], [8.625, 5.212, 9.205], [8.655, 2.882, 7.158], [9.417, 1.845, 9.573], [4.614, 1.148, 13.464], [1.887, 6.405, 13.278], [2.33, 2.292, 10.347], [9.425, 1.677, 11.224], [7.491, 9.409, 8.519], [9.236, 10.458, 5.432], [0.541, 7.594, 7.949], [2.077, 8.513, 10.794], [6.641, 9.567, 5.403], [3.904, 3.24, 8.61], [10.012, 4.357, 8.98], [6.72, 9.971, 9.815], [6.643, 8.289, 7.718], [4.085, 6.748, 9.769], [7.198, 3.429, 10.951], [2.976, 5.062, 16.166], [7.672, 0.173, 7.51], [1.402, 8.94, 14.182], [0.144, 10.117, 7.717], [0.609, 8.67, 5.548], [5.844, 3.1, 6.847], [0.024, 8.908, 8.797], [0.727, 7.261, 6.349], [7.322, 1.73, 5.323], [0.764, 7.411, 13.954], [1.351, 4.392, 11.676], [3.438, 5.78, 10.94], [1.306, 0.767, 5.792], [0.179, 10.134, 6.086], [8.292, 0.374, 15.985], [0.671, 2.4, 7.765], [6.868, 7.421, 12.186], [3.73, 6.478, 6.615], [7.495, 7.1, 5.589], [6.352, 2.078, 10.766], [7.357, 3.101, 6.23], [7.441, 1.808, 19.356], [4.945, 8.805, 20.006], [7.364, 7.139, 23.248], [0.97, 3.552, 19.623], [4.917, 7.18, 17.91], [8.512, 1.89, 23.676], [7.181, 0.084, 14.84], [8.838, 3.641, 21.863], [10.434, 0.632, 17.89], [2.158, 8.89, 19.815], [3.261, 5.386, 23.674], [0.864, 3.637, 21.671], [0.825, 8.889, 23.629], [0.977, 0.121, 19.537], [9.05, 2.146, 18.068], [8.513, 8.888, 23.677], [6.296, 3.553, 19.536], [6.112, 3.642, 21.664], [3.457, 8.736, 18.325], [3.656, 1.793, 18.395], [0.798, 7.282, 19.577], [7.364, 3.64, 23.25], [3.267, 8.893, 23.673], [6.071, 8.891, 23.618], [4.703, 8.892, 22.143], [0.11, 3.477, 17.774], [9.955, 8.89, 22.154], [3.266, 1.89, 23.672], [7.861, 6.469, 17.764], [3.583, 3.64, 21.856], [2.926, 2.048, 16.544], [10.407, 7.655, 17.65], [2.185, 1.796, 19.815], [3.588, 7.14, 21.863], [4.89, 0.047, 18.094], [4.703, 1.892, 22.143], [7.367, 0.138, 23.25], [0.822, 1.891, 23.631], [9.955, 1.891, 22.155], [2.117, 3.638, 23.253], [6.377, 0.03, 19.373], [6.916, 8.458, 15.886], [8.836, 7.143, 21.858], [6.066, 5.39, 23.62], [2.117, 7.14, 23.254], [6.114, 7.138, 21.662], [0.866, 7.142, 21.67], [4.923, 5.36, 19.954], [3.586, 0.142, 21.856], [10.159, 8.957, 20.039], [0.042, 5.4, 19.984], [2.121, 0.139, 23.255], [5.894, 10.257, 12.119], [6.145, 7.105, 19.53], [7.46, 5.442, 19.804], [10.121, 1.998, 20.014], [5.016, 1.884, 20.028], [0.819, 5.394, 23.622], [2.501, 6.657, 18.717], [8.509, 5.392, 23.673], [4.7, 5.389, 22.145], [3.855, 5.345, 17.889], [6.071, 1.892, 23.617], [7.394, 8.699, 19.133], [2.018, 8.383, 16.758], [1.665, 3.542, 16.361], [0.513, 6.954, 15.493], [8.839, 0.14, 21.864], [0.865, 0.139, 21.674], [6.114, 0.139, 21.664], [8.368, 8.428, 17.309], [9.951, 5.393, 22.149], [8.596, 8.615, 11.788], [9.962, 7.634, 13.073], [7.919, 5.325, 18.494], [8.904, 0.233, 11.649], [9.45, 9.713, 15.889], [0.761, 2.3, 15.22], [0.882, 7.655, 16.627], [2.105, 9.725, 13.349], [2.43, 0.43, 13.912], [5.053, 3.555, 17.988], [2.566, 3.856, 18.48], [1.197, 0.357, 16.03], [6.453, 9.409, 15.04], [7.959, 4.014, 18.112], [2.796, 2.562, 12.907], [2.437, 0.051, 18.002], [7.727, 10.489, 17.523], [8.66, 1.909, 16.122], [5.28, 10.443, 13.328], [3.296, 1.422, 13.431]]}, "structure_after_r2SCAN": {"cell_angstrom": [10.5, 10.5, 29.0], "elements": "O O O O Si O Si O O O O O Si O O Si Si Si O Si Si O O O Si O Si O O Si O O O Si O O O O O Si Si O O Si O O O O O Si Si O O O O O O Si Si O Si O O O Si Si O O Si O O Si O O Hf Hf O O O O O O O O O Hf Hf O Hf O Hf Hf Hf Hf O O Hf O Hf O O O O O O O O Hf Hf O Hf Hf Hf O O O Hf O O O O O O Hf O Hf O O O O O O Hf Hf O O O Hf O O O O Hf Hf Sm O B O O O B B O O O Sm B O O O O O B B", "tags": "10110000110111101011100100001110110111110001000101110100000011100101001011211212112221121211122221221211121222221122222121121111121221211112221211111111111111111111", "positions_angstrom": [[3.473, 8.259, 10.077], [8.443, 6.073, 7.864], [6.424, 4.651, 11.64], [4.395, 0.766, 10.05], [9.724, 2.888, 8.346], [2.887, 0.908, 8.05], [4.263, 3.494, 7.018], [10.034, 6.24, 5.855], [0.906, 9.365, 10.044], [2.451, 9.402, 12.107], [4.219, 4.968, 6.351], [8.262, 6.213, 10.449], [3.419, 1.818, 9.301], [5.644, 6.552, 9.933], [1.261, 7.111, 10.958], [7.697, 0.242, 5.876], [1.67, 2.837, 11.72], [8.454, 5.959, 6.231], [5.194, 9.415, 14.24], [1.976, 5.878, 11.776], [6.69, 6.189, 11.151], [3.634, 6.554, 8.213], [2.22, 6.694, 6.049], [0.36, 1.943, 11.892], [1.938, 1.7, 6.964], [7.77, 4.581, 5.641], [6.352, 8.117, 6.135], [4.83, 7.526, 5.991], [7.498, 4.015, 9.409], [5.854, 0.525, 10.693], [8.538, 3.026, 11.689], [3.028, 2.708, 6.262], [8.911, 8.816, 9.179], [8.608, 5.202, 9.204], [8.655, 2.882, 7.158], [9.411, 1.845, 9.562], [4.55, 1.123, 13.383], [1.844, 6.43, 13.309], [2.32, 2.318, 10.341], [9.407, 1.711, 11.214], [7.491, 9.409, 8.519], [9.236, 10.458, 5.432], [0.541, 7.594, 7.949], [2.064, 8.527, 10.81], [6.641, 9.567, 5.403], [3.904, 3.24, 8.61], [10.012, 4.357, 8.98], [6.702, 9.942, 9.812], [6.643, 8.289, 7.718], [4.054, 6.752, 9.774], [7.182, 3.414, 10.917], [2.743, 5.229, 16.213], [7.672, 0.173, 7.51], [1.3, 8.964, 14.154], [0.144, 10.117, 7.717], [0.609, 8.67, 5.548], [5.844, 3.1, 6.847], [0.024, 8.908, 8.797], [0.727, 7.261, 6.349], [7.322, 1.73, 5.323], [0.699, 7.417, 13.986], [1.321, 4.418, 11.676], [3.402, 5.808, 10.959], [1.306, 0.767, 5.792], [0.179, 10.134, 6.086], [8.08, 0.503, 16.035], [0.671, 2.4, 7.765], [6.751, 7.348, 12.207], [3.73, 6.478, 6.615], [7.495, 7.1, 5.589], [6.384, 2.037, 10.737], [7.357, 3.101, 6.23], [7.176, 1.958, 19.4], [4.677, 8.968, 20.047], [7.095, 7.303, 23.292], [0.713, 3.714, 19.663], [4.687, 7.34, 17.956], [8.243, 2.054, 23.72], [6.959, 0.188, 14.904], [8.569, 3.805, 21.907], [10.184, 0.768, 17.95], [1.893, 9.041, 19.875], [2.992, 5.55, 23.718], [0.595, 3.801, 21.714], [0.556, 9.053, 23.673], [0.729, 0.278, 19.59], [8.794, 2.286, 18.123], [8.244, 9.052, 23.72], [6.044, 3.716, 19.585], [5.843, 3.806, 21.708], [3.211, 8.89, 18.398], [3.399, 1.962, 18.454], [0.548, 7.436, 19.622], [7.095, 3.804, 23.294], [2.998, 9.057, 23.717], [5.802, 9.055, 23.662], [4.434, 9.056, 22.187], [-0.126, 3.595, 17.804], [9.686, 9.054, 22.198], [2.998, 2.054, 23.716], [7.695, 6.627, 17.852], [3.314, 3.804, 21.899], [2.65, 2.218, 16.61], [10.223, 7.798, 17.654], [1.919, 1.967, 19.857], [3.319, 7.304, 21.907], [4.668, 0.23, 18.127], [4.434, 2.056, 22.187], [7.098, 0.302, 23.294], [0.554, 2.055, 23.675], [9.686, 2.055, 22.199], [1.848, 3.802, 23.297], [6.118, 0.192, 19.428], [6.745, 8.556, 15.969], [8.567, 7.307, 21.902], [5.798, 5.555, 23.664], [1.848, 7.304, 23.298], [5.845, 7.302, 21.706], [0.597, 7.307, 21.713], [4.664, 5.526, 19.99], [3.318, 0.306, 21.9], [9.887, 9.104, 20.051], [-0.218, 5.561, 20.015], [1.852, 0.303, 23.299], [5.888, 10.226, 12.112], [5.892, 7.267, 19.588], [7.2, 5.603, 19.878], [9.854, 2.164, 20.05], [4.751, 2.058, 20.073], [0.55, 5.558, 23.666], [2.256, 6.841, 18.745], [8.24, 5.556, 23.717], [4.432, 5.553, 22.189], [3.621, 5.508, 17.93], [5.802, 2.057, 23.661], [7.131, 8.862, 19.191], [1.821, 8.555, 16.78], [1.41, 3.729, 16.385], [0.416, 7.018, 15.534], [8.571, 0.304, 21.908], [0.596, 0.303, 21.718], [5.846, 0.303, 21.708], [8.185, 8.578, 17.411], [9.682, 5.557, 22.193], [8.495, 8.624, 11.834], [9.899, 7.568, 13.091], [7.705, 5.482, 18.584], [8.845, 0.294, 11.651], [9.232, 9.837, 15.922], [0.592, 2.536, 15.144], [0.714, 7.787, 16.65], [2.04, 9.743, 13.353], [2.349, 0.464, 13.891], [4.82, 3.721, 18.029], [2.328, 4.046, 18.553], [0.978, 0.516, 16.038], [6.293, 9.473, 15.089], [7.744, 4.169, 18.198], [2.77, 2.584, 12.89], [2.214, 0.205, 18.083], [7.517, 10.642, 17.571], [8.475, 2.031, 16.148], [5.216, 10.419, 13.295], [3.238, 1.423, 13.395]]}, "notes_on_the_results": {"known_limit": "Where our DFT code holds a lanthanide's 4f shell in the core, it uses pslibrary's PAW files with an added f projector. That projector was set by agreement with VASP, so a repeat in VASP isn't wholly independent. "}, "run_times": ["melt and quench of 2 cells with the learned potential PET-MAD, 64 runs (164 atoms): 2,184 to 7,458 s each on 4 vCPUs (AMD EPYC, Intel Xeon).", "r²SCAN relaxation in our DFT code, 128 runs (164 atoms): 127 to 865 s each on 16 vCPUs (AMD EPYC, Intel Xeon).", "HSE06 single point in our DFT code, 4 runs (164 atoms): 640 to 742 s each on 16 vCPUs (AMD EPYC, Intel Xeon)."]}